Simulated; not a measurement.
{"formula": "SrAgP", "space_group": "P6_3/mmc", "property": "point defect", "of": {"defect": "Cd on Ag's site"}, "method": {"name": "r²SCAN supercell at one k-point, searched from several starting structures in PBEsol, corrected for its size, and set against HSE06's band edges", "program": "VASP 6.6.1, with our DFT code for the band edges and the permittivity, and pydefect 0.10.1 for the correction", "known_error": "Twenty donors' levels were 0.15 eV from measured ones on average, but the seven deeper than 0.1 eV were 0.4 off and the worst 1.4; formation energies were 0.5 eV off for Schottky and Frenkel pairs, nearly all in halides, and a like calculation of neutral oxygen vacancies was 0.8 eV off."}, "notes": ["Charges from +1 to −1 were calculated, in a supercell of 48 atoms whose images lie 11.3 Å apart. There, at one mean-value k-point, away from Γ, VASP relaxed eleven defect structures with PBEsol, and then, with r²SCAN, the best at each charge that the defect held. A relaxation stops, often at its first step in the second functional, once it is predicted to gain under 4 meV more in the first or 8 meV in the second, and that gain is counted. One that runs out of steps may have up to 50 meV left. The size correction (after Kumagai and Oba) uses a static permittivity of 20 to 24 by axis.", "Only the nearest neighbours are listed, so longer bonds may be left out."], "caution": "Some of these results are doubtful; see the notes after them.", "values": {"host_band_gap_eV": 0.89, "stable_charges": [1, 0], "transition_levels": [{"charges": "+1/0", "above_valence_band_eV": 0.76, "below_conduction_band_eV": 0.13}], "formation_energy_with_fermi_level_at_valence_band_top_eV": {"+1": 0.44, "0": 1.2}, "formation_energy_with_fermi_level_in_mid_gap_eV": 0.89, "growth_for_these_energies": {"favours_the_defect": "most", "chemical_potentials_from_elements_at_0_K_eV": {"Cd": -0.17, "Ag": -0.01}, "in_equilibrium_with": ["solid Ag₃Cd from the Materials Project", "solid Sr₂CdP₂ (structure by analogy)"]}, "unpaired_electrons": {"+1": 0, "0": 1}}, "structure": {"cell": {"a": 4.407, "c": 8.321}, "sites": [["Sr", "2a", 0, 0, 0], ["Ag", "2c", "1/3", "2/3", 0.25], ["P", "2d", "1/3", "2/3", 0.75]], "relaxed_in": "r²SCAN", "starting_structure": "a measured one from the Crystallography Open Database"}, "ground_state": {"method": "r²SCAN", "program": "our DFT code", "energy_above_hull_meV_per_atom": 0, "magnetic_order": "none"}, "notes_on_the_results": {"notes": ["Aligned by the mean electrostatic potential, HSE06's valence-band top lies 0.28 eV below r²SCAN's, and its conduction-band bottom 0.03 eV above r²SCAN's, whose gap is 0.58 eV with the supercell's settings. Unless it is said below, a deep level stays put while those edges move, so its depth changes by that edge's shift.", "At a charge of 0 the electron has a wide orbital made of the band's own states, so that electron's energy is counted from the conduction-band bottom, and moves with it from r²SCAN to HSE06.", "At a charge of +1, it has 3 P at 2.57 Å, where Ag had 3 P at 2.54 Å. At a charge of 0, with one unpaired electron, it has 3 P at 2.56 Å, where Ag had 3 P at 2.54 Å.", "At a charge of −1 the extra electrons spread widely from each of the search's usual starting structures that settled in PBEsol, whose conduction band lies too low. So four distorted starting structures were relaxed again at a k-point where that band lies 0.13 eV higher. The lowest structure that kept those electrons localised gave no such state back at the usual k-point, with its atoms held. A DX centre isn't ruled out.", "With the Fermi level at the valence-band top, the formation energy is 2.16 eV at a charge of −1. By these runs that charge is never stable, and in a larger cell the defect may not keep it.", "The remaining notes are on the crystal's structure and ground state.", "At its size, the gap in r²SCAN is typically 20 to 40% too narrow, by our tests, and can be under half the real one."]}, "run_times": {"this_property": ["Our DFT code, r²SCAN single point (6 atoms, 75 k-points): 5 s on 4 vCPUs (AMD EPYC).", "Our DFT code, HSE06 single point with band energies (6 atoms, 144 k-points, bands at 1 k-point): 20 s on 16 vCPUs (AMD EPYC).", "Our DFT code, r²SCAN single point with band energies (6 atoms, 196 k-points, bands at 4 k-points): 8 s on 4 vCPUs (AMD EPYC).", "Our DFT code, r²SCAN DFPT Γ-point phonons, permittivity and Born charges with their ground state (6 atoms, 405 k-points, further k-points of its own for the field's response): 49 s on 16 vCPUs (AMD EPYC).", "pydefect, finite-size charge corrections, 11 runs: 2 to 3 s each on 4 vCPUs (AMD EPYC), summing to 23 s.", "Its runs, timed or not, include those on the perfect crystal, and any on an element, but not those behind its hull of competing phases."]}}